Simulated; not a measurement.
{"formula": "Hf3MoRu2", "space_group": "P4/mmm", "property": "relaxed structure and formation energy", "method": {"name": "r²SCAN", "program": "dft", "known_error": "On alloys and other crystals with few anions or none in our tests, it missed measured formation enthalpies by 0.05 eV per atom and volumes by 1.5% on average. Its competing phases and elements may have used any of our builds. Put on one zero, their energies agreed within 0.13 meV per atom in nine of ten, but about one magnetic run in fifty ended in another state."}, "notes": ["A learned potential took the relaxation's first steps, and DFT finished it. No distortion of lower symmetry was looked for, except any that an order of spins or orbitals brings, so the crystal may be unstable against one.", "The values with spin–orbit coupling rest on a further run, with no atom moved. All the others leave it out.", "The hull is built from a list of measured and predicted phases of these elements, in the same method. Most of those were relaxed by a learned potential and then loosely by DFT, which in a few left the potential's cell as it was.", "In our tests the cohesive energies of 22 transition metals missed by 0.4 eV per atom on average, and a compound carries its elements' errors in proportion.", "The states at the Fermi level are averaged over about 0.1 eV.", "A label such as Hf1 counts that element's sites, in the structure's order.", "The formation energy is relative to hcp Hf, bcc Mo and hcp Ru.", "Our list of phases has no other structure of this formula, so none was compared."], "structure": {"cell": {"a": 3.239, "c": 9.875}, "sites": [["Hf", "1a", 0, 0, 0], ["Hf", "2g", 0, 0, 0.3284], ["Mo", "1d", 0.5, 0.5, 0.5], ["Ru", "2h", 0.5, 0.5, 0.1618]], "relaxed_in": "r²SCAN", "before_relaxation": {"source": "a calculated one, made by putting other elements into a structure from the Materials Project or the Crystallography Open Database and relaxing it with the learned potential PET-OMat", "space_group": "P4/mmm", "cell": {"a": 3.248, "c": 9.92}, "sites": [["Hf", "1a", 0, 0, 0], ["Hf", "2g", 0, 0, 0.328], ["Mo", "1d", 0.5, 0.5, 0.5], ["Ru", "2h", 0.5, 0.5, 0.1624]]}}, "values": {"formation_energy_eV_per_atom": -0.562, "energy_above_hull_meV_per_atom": 55, "cohesive_energy_eV_per_atom": 6.78, "band_gap_eV": 0.0, "states_at_fermi_level_per_eV_per_atom": 0.64, "unenhanced_sommerfeld_coefficient_mJ_per_K2_per_mol_of_atoms": 1.51, "density_g_per_cm3": 13.36, "volume_Å3_per_atom": 17.27, "magnetic_order": "none", "formation_energy_with_spin_orbit_eV_per_atom": -0.571, "band_gap_with_spin_orbit_eV": 0.0, "states_at_fermi_level_with_spin_orbit_per_eV_per_atom": 0.64, "dimensions_of_bonding": 3, "is_polar": false, "nearest_neighbours_Å": {"Hf–Ru": 2.79, "Hf–Mo": 2.85}, "neighbours": {"Hf1": "8 Ru at 2.79 Å and 6 Hf at 3.24 Å", "Hf2": "4 Ru at 2.82 Å, 4 Mo at 2.85 Å and 6 Hf (5 at 3.24 and 1 at 3.39 Å)", "Mo": "8 Hf at 2.85 Å, 4 Mo at 3.24 Å and 2 Ru at 3.34 Å", "Ru": "8 Hf (4 at 2.79 and 4 at 2.82 Å), 5 Ru (1 at 3.19 and 4 at 3.24 Å) and 1 Mo at 3.34 Å"}, "lowest_mixture_of_other_formulas": [{"formula": "HfRu", "space_group": "Pm-3m", "share_of_atoms": 0.667, "formation_energy_eV_per_atom": -0.864, "structure_is_from": "the Materials Project"}, {"formula": "HfMo2", "space_group": "Fd-3m", "share_of_atoms": 0.25, "formation_energy_eV_per_atom": -0.166, "structure_is_from": "the Materials Project"}, {"formula": "Hf", "share_of_atoms": 0.083}], "energy_above_that_mixture_meV_per_atom": 55}, "notes_on_the_results": {"notes": ["No lower state came from starting with parallel or opposed spins."]}, "run_times": {"relaxation_and_ground_state": ["The learned potential PET-MAD, first guess at the structure, which DFT may not use (6 atoms): 9 s on 4 vCPUs (Intel Xeon).", "r²SCAN single point, 12 runs: from 4 s (6 atoms, 324 k-points, light settings) to 2.2 min (12 atoms, 200 k-points, spin-polarised, light settings) on 4 vCPUs, summing to 4.3 min.", "r²SCAN relaxation (6 atoms, 384 k-points, 5 steps): 24 s on 4 vCPUs (Intel Xeon Platinum 8488C).", "r²SCAN single point with band energies (6 atoms, 432 k-points, bands at 205 k-points): 11 s on 4 vCPUs (AMD EPYC 9R45).", "r²SCAN single point with density of states (6 atoms, 243 k-points, 1,944-point k-mesh for the density of states): 14 s on 4 vCPUs (Intel Xeon).", "r²SCAN+SOC single point with density of states (6 atoms, 243 k-points, 1,944-point k-mesh for the density of states): 49 s on 4 vCPUs (Intel Xeon).", "Together these used 25 vCPU-minutes."]}}